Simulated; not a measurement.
{"formula": "Sc2MnIn", "space_group": "P4/mmm", "property": "plasma frequency and Fermi velocity", "method": {"name": "r²SCAN", "program": "The DFT code and BoltzTraP2 26.3.1", "known_error": "In our tests on 28 metals, its plasma frequencies missed the measured ones by 13% in the median and were mostly too high, most of all in the magnets Fe and FeSn, at 1.7 and 2.6 times the measured."}, "notes": ["BoltzTraP2 interpolated the bands from 550 irreducible k-points. The sums over the Fermi surface are at 300 K, without spin–orbit coupling. The plasma frequency is Drude's, unscreened. All electrons are taken to have one mean free path λ, which isn't calculated. Correlations that make electrons heavier are left out.", "These are the figures of the magnetic order that is given, and can change much with that order.", "The remaining notes are on the crystal's structure and ground state.", "r²SCAN can give a metal moments that are too large, or that the real one lacks, and can choose the wrong order."], "caution": "The crystal's structure or ground state is in some doubt; see the notes after the results.", "structure": {"cell": {"a": 3.425, "c": 7.129}, "sites": [["Sc", "2g", 0, 0, 0.2303], ["Mn", "1c", 0.5, 0.5, 0], ["In", "1d", 0.5, 0.5, 0.5]], "relaxed_in": "r²SCAN", "starting_structure": "a calculated one from the Alexandria database"}, "values": {"plasma_frequency_eV": 3.94, "rms_fermi_velocity_1e5_m_per_s": 3.9, "resistivity_times_mean_free_path_1e-16_ohm_m2": 14.7, "lowest_plasma_frequency_eV": 3.04, "highest_plasma_frequency_eV": 4.31, "resistivity_times_mean_free_path_along_best_axis_1e-16_ohm_m2": 12.7, "resistivity_times_mean_free_path_along_worst_axis_1e-16_ohm_m2": 21.7, "spin_polarisation_of_current_percent": 36}, "ground_state": {"method": "r²SCAN", "program": "dft", "energy_above_hull_meV_per_atom": 35, "magnetic_order": "ferromagnetic", "kind_of_order_is_decided_in_this_method": false}, "notes_on_the_results": {"notes": ["The plasma frequency is 4.31 eV in the ab plane and 3.04 along c, with a root mean square of 3.94.", "The resistivity times λ is 12.7 × 10⁻¹⁶ Ω m² in the ab plane and 21.7 along c, with a harmonic mean of 14.7.", "The mean plasma frequency is 3.25 eV for the majority spin and 2.22 eV for the minority spin, which add in squares. In these sums the two spins have 0.23 and 0.58 states per eV and atom, with root-mean-square velocities of 6.02 and 2.61 × 10⁵ m/s. With one relaxation time, the current's spin polarisation is 36%, in favour of the majority spin.", "The remaining notes are on the crystal's structure and ground state.", "The magnetic order is undecided, since the lowest states are too close to rank with confidence."]}, "run_times": {"this_property": ["r²SCAN single point with band energies, 5 runs (4 atoms, 2,700 k-points, spin-polarised): from 15 s (bands at 550 k-points) to 35 s (bands at 105 k-points) on 16 vCPUs (Intel Xeon), summing to 1.8 min.", "BoltzTraP2, band interpolation and Boltzmann transport, 3 runs (4 atoms, 8 bands): from 11 s (105 irreducible k-points) to 14 s (550 irreducible k-points) on 4 vCPUs (AMD EPYC), summing to 38 s.", "Together these used 31 vCPU-minutes."]}}